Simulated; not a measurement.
{"formula": "K2CO3", "space_group": "C2/c", "property": "spin–orbit splittings at the band edges", "method": {"name": "r²SCAN with spin–orbit coupling", "program": "dft", "known_error": "In our tests on 11 semiconductors with no atom heavier than tellurium, r²SCAN's split-off energies were typically 5% under the measured ones (in Carrier and Wei, arXiv:cond-mat/0403409), while its gaps are usually too narrow, and its spin splittings have had only one test against measurement (Sakano et al., arXiv:1205.3005)."}, "notes": ["The bands, and so the gap, were made self-consistent with spin–orbit coupling, with no atom moved.", "The crystal has an inversion, which with time reversal keeps every level twofold, so no band's spins are split.", "The remaining notes are on the crystal's structure and ground state.", "The gap in r²SCAN is typically 20 to 30% too narrow, by our tests."], "values": {"r²SCAN_gap_without_the_coupling_eV": 4.61, "r²SCAN_gap_with_the_coupling_eV": 4.61, "valence_top_at": "Γ", "conduction_bottom_at": "Γ", "valence_spin_splitting_meV": 0, "valence_spin_splitting_coefficient_α_eV_Å": 0, "conduction_spin_splitting_meV": 0, "conduction_spin_splitting_coefficient_α_eV_Å": 0}, "structure": {"cell": {"a": 5.592, "b": 10.033, "c": 6.752, "beta": 100.83}, "sites": [["K", "4a", 0, 0, 0], ["K", "4e", 0, 0.3344, 0.25], ["C", "4e", 0, 0.6681, 0.25], ["O", "4e", 0, 0.7969, 0.25], ["O", "8f", 0.1719, 0.3959, 0.6872]], "relaxed_in": "r²SCAN", "starting_structure": "a calculated one from the Materials Project"}, "ground_state": {"method": "r²SCAN", "program": "dft", "energy_above_hull_meV_per_atom": 0, "magnetic_order": "none"}, "notes_on_the_results": {"notes": ["Without the coupling, neither edge is a threefold level that lies clear of the other bands, so no split-off energy is given."]}, "run_times": {"this_property": ["r²SCAN+SOC single point with band energies (12 atoms, 48 k-points, with a search for the band edges over many further k-points): 9 s on 16 vCPUs (AMD EPYC)."]}}